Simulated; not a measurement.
{"formula": "Ta3VRu4", "space_group": "Pmmm", "property": "magnetic moments under pressure", "method": {"name": "r²SCAN, from cells of slightly less and more volume with the shape and atoms relaxed, at 0 K", "program": "dft", "known_error": "In our tests of r²SCAN on three strongly magnetic metals, the net moment's fall with pressure was within 12% of the measured one in two of them, but three times too small in YFe₂, and in 29 crystals whose d ln m/d ln V was 1 or more, another meta-GGA found no magnetic order in half, and typically differed by a factor of two in the rest."}, "notes": ["The values leave out spin–orbit coupling.", "The remaining notes are on the crystal's structure and ground state.", "r²SCAN can give a metal moments that are too large, or that the real one lacks, and can choose the wrong order."], "caution": "Some of these results are doubtful; see the notes after them.", "structure": {"cell": {"a": 3.283, "b": 4.306, "c": 8.673}, "sites": [["Ta", "1a", 0, 0, 0], ["Ta", "2r", 0, 0.5, 0.2642], ["V", "1c", 0, 0, 0.5], ["Ru", "1f", 0.5, 0.5, 0], ["Ru", "1h", 0.5, 0.5, 0.5], ["Ru", "2s", 0.5, 0, 0.2444]], "relaxed_in": "r²SCAN", "starting_structure": "a calculated one from the Alexandria database"}, "values": {"log_moment_slope_with_log_volume": 1.59, "hydrostatic_bulk_modulus_GPa": 249}, "ground_state": {"method": "r²SCAN", "program": "dft", "energy_above_hull_meV_per_atom": 61, "magnetic_order": "antiferromagnetic"}, "notes_on_the_results": {"notes": ["With 2% less and more volume (steps of 0.02 in ln V), and the shape and atoms relaxed, in the same magnetic order, the pressure changes by +5.19 and −4.77 GPa, which is a bulk modulus of 249 GPa. Each 1% of volume changes a by 0.24%, b by 0.35% and c by 0.41%.", "The integral of the spin density's size, which is 0.30 μB per atom, changes by −3.34% when squeezed and by +3.00% when stretched, so d ln m/d ln V is 1.59.", "Its elastic constants didn't settle whether the structure is mechanically stable, and these results are for it with its symmetry kept.", "The remaining notes are on the crystal's structure and ground state.", "Against the structure on which the magnetic orders were first compared, the lowest one's relaxation strains the crystal by up to 1.2%."]}, "run_times": {"this_property": ["r²SCAN relaxation in a fixed cell, 6 runs (16 atoms, 360 k-points, spin-polarised): from 56 s (1 step) to 3.2 min (3 steps) on 16 vCPUs (Intel Xeon), summing to 11 min."]}}